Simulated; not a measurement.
{"property": "capture of carriers at a defect's level", "host": "bixbyite In₂O₃", "formula": "In2O3", "space_group": "Ia-3", "defect": "Tc on a site of In", "symbol": "Tc_In", "level": "(+2/+1)", "lies_on": "site 1 of In's 2 kinds (6 O at a mean 2.18 Å in the crystal)", "method": "Every value is calculated by DFT, and not measured, in our plane-wave PAW DFT code. Each is under its method's name: the screened hybrid HSE06; DD-r²SCAN, which is r²SCAN with a share of 1/ε∞ = 0.232 of unscreened exact exchange; the middle-range hybrid HISS; or plain r²SCAN, whose gap is too narrow. The cell has 160 sites, on r²SCAN's lattice, with one mean-value k-point and smooth cutoffs centred on 510 eV (HSE06 and HISS) and 540 eV (DD-r²SCAN and r²SCAN). Each charge's start came from a search of many sites, shapes and spins in r²SCAN and HSE06. HSE06 relaxed those starts. To find two states that a downhill path joins, one charge's structure is then given the other charge and relaxed. Each method relaxed both states at those spins, and followed each along the line through the minima, with closed shells kept unpolarised. Lower electronic states were searched for at both minima's structures, and not at the other points. The points take a looser SCF tolerance than the default, which moved a test's energy by under 0.2 meV. Where the carrier leaves its orbital on the defect, the difference of the two curves is extended as a straight line. Levels have Kumagai and Oba's correction (Phys. Rev. B 89, 195205), and count from that method's own band edges. The ions beyond the cell are added, as a second vibration that a point charge displaces, to the relaxation energies, Huang–Rhys factors, light, barriers and cross-sections. Cross-sections follow Alkauskas, Yan and Van de Walle (Phys. Rev. B 90, 075202), on each method's anharmonic curves. All take HSE06's electron–phonon coupling with the bands within 26 meV of the edge, uncorrected for the cell's charge, and a point charge's Sommerfeld factor at HSE06's harmonic mean mass. That analysis is by our own code. There is no spin–orbit coupling, dispersion term, vibrational entropy or narrowing of the gap by vibrations.", "lab_check": {"result": "This kind missed most of the marks that were set before it was compared with measurements. Only its levels passed. The figures are HSE06's, mostly for Si, Ge and GaN, and no gate oxide or silicon nitride was checked.", "levels": "Passed in HSE06 and DD-r²SCAN, and missed in the other two. 55 of 57 were found, and missed by 0.13 eV on average (10% of the gap), and by up to 0.67. DD-r²SCAN's missed by 0.13, HISS's by 0.18 and r²SCAN's by 0.28. Differences within a host missed by 0.14 eV, which is 90% of their mean size, though those over 0.2 eV had the right sign in 93% of pairs. The only three in oxides (Ga₂O₃ and ZnO) were all about 0.4 eV too shallow (34 to 71% of their depth). HSE06's gaps of GaN and AlN are 8% too narrow, and the other hybrids' 5 to 16% too wide. Oxides' gaps may be further off.", "relaxation_energies": "Missed. 20 were too large by 0.17 eV on average (53% of the measured mean), as an offset and not a factor, and the other hybrids' were larger still. In GaN about 0.07 eV of that comes from how the measured ones are defined. Changes within a host were good to 28%, and those over 0.1 eV had the right sign in 96% of pairs. Ten phonon energies were 37% too low, largely as they leave out the ions beyond the cell.", "light": "Missed. All 16 energies were too low, by 0.45 eV on average (17%; DD-r²SCAN's missed by 12% and HISS's by 11%) and by up to 1.3 in ZnO, though changes over 0.2 eV within a host all had the right sign. Ten widths in GaN were within 11% on average, but their order was unreliable.", "cross_sections": "Missed badly. 30 of 44 got a value. The 16 that release under three times their relaxation energy were off by a median factor of 10, and by up to 10⁵. The other 14 were off by a median factor of about 6,000, and by up to 10¹⁰ or more, nearly all too low, as were all 7 at attractive centres.", "barriers": "Missed. The cross-sections' own had a value for only 11, which missed by 0.02 eV on average, or as much as their size. Of the 16 classical barriers on the curves, 8 were under 0.1 eV, and the rest were 0.12 to 2.3 eV. So a high barrier or a small cross-section here doesn't show that the real capture is slow."}, "known_error": "A random sample, of 69 levels of 25 defects, was repeated in HSE06 in a cell about twice as large, at one k-point. In gaps over 2 eV the levels moved by 0.3% of the gap on average, the relaxation energies by 1.5% of their mean and the barriers by 5% of theirs. In narrower gaps those were 1.3%, 7% and 27%, the last mostly in a few cases. Cross-sections typically moved under twofold, but at worst by over 10⁵ (in Ge). By the later, fuller set of those repeats, about one in nine distances between the minima, and one in seven Huang–Rhys factors, moved by 10% or more. Searching 26 crossings in all coordinates changed their barriers by about 20% of their mean, and lowered 5 by over 0.1 eV. In a small cell, VASP's HSE06 repeated 172 sums of the two relaxation energies to 0.3% of their mean in the wider gaps, and to 0.5% in the narrower. In one more it ended in another electronic state, and was 55% higher. A barrier that rests on an extended curve is rough. Searching 47 defects again, with three times the random moves, found a state that was over 0.1 eV lower at 5 of their 154 stable charges (3%), all in oxides.", "definitions": "Q is the mass-weighted distance along the straight line from the higher charge's minimum (x = 0) to the lower's (x = 1). A charge's relaxation energy is its energy at the other's structure above its own minimum. Its phonon energy is from the cell's curvature along Q about that minimum, and its Huang–Rhys factor counts the phonons in its relaxation. A barrier on the curves is the least classical energy at which the two states meet, with the carrier at its band's edge. Tunnelling or a crossing off the line can make a real activation energy far lower, and a repulsive centre's field adds to it. Marcus's is (released − λ)²/4λ, for the mean relaxation energy λ, where the two are within twofold. A capture is inverted if it releases more than the final charge's relaxation energy. Light's energies are vertical ones, between the level and that band's edge. They're given where they lie in the gap and both charges keep the carrier on the defect, and don't show that it glows. A width is at half height, for a Gaussian. It takes one vibration along the line for all those in the cell, and so is narrower than they would give wherever soft and stiff ones both take part. A cross-section is for direct capture by many phonons alone, into one final structure, and is the coefficient over √(3kT/m), with the density-of-states mass. It leaves out capture through excited or hydrogen-like states, other vibrations, Auger capture and light, so a real one can be far larger. The carrier is taken to be in its band, though many oxides trap holes by themselves. A host's atom between the sites, with an empty site beside it, has sometimes just swung aside by about 1 Å, with its bonds whole. A small v is a vacancy.", "notes_with_values_in_HSE06_unless_they_name_another_method": ["In this host HSE06 traps a hole with no defect, about 0.12 eV from its band's edge. So a defect binds one only by as much as its level is deeper than that.", "Some of these results are doubtful; see the notes after them."], "band_gap_eV": {"HSE06": 2.6, "DD-r²SCAN": 3.52, "HISS": 3.55, "r²SCAN": 1.67}, "level_above_valence_band_eV": {"HSE06": 0.89, "DD-r²SCAN": 1.11, "HISS": 1.03, "r²SCAN": 0.43}, "distance_between_the_minima_u½Å": {"HSE06": 1.69, "DD-r²SCAN": 1.68, "HISS": 1.75, "r²SCAN": 1.53}, "longest_move_of_an_atom_Å": {"HSE06": 0.14, "DD-r²SCAN": 0.14, "HISS": 0.14, "r²SCAN": 0.13}, "part_of_each_relaxation_energy_from_ions_beyond_the_cell_eV": 0.22, "states": [{"charge": 2, "net_spin_μB": 2, "structure_in_HSE06": "One Tc lies on a 6-fold site of In, with 6 O at 1.93 to 2.03 Å.", "relaxation_energy_eV": {"HSE06": 0.84, "DD-r²SCAN": 0.9, "HISS": 0.99, "r²SCAN": 0.66}, "phonon_energy_meV": {"HSE06": 45, "DD-r²SCAN": 47, "HISS": 48, "r²SCAN": 43}, "Huang_Rhys_factor": {"HSE06": 17.0, "DD-r²SCAN": 17.0, "HISS": 19.0, "r²SCAN": 13.0}}, {"charge": 1, "net_spin_μB": 3, "structure_in_HSE06": "One Tc lies on a 6-fold site of In, with 6 O at 2.04 Å.", "relaxation_energy_eV": {"HSE06": 0.94, "DD-r²SCAN": 0.98, "HISS": 1.06, "r²SCAN": 0.78}, "phonon_energy_meV": {"HSE06": 45, "DD-r²SCAN": 47, "HISS": 47, "r²SCAN": 44}, "Huang_Rhys_factor": {"HSE06": 19.0, "DD-r²SCAN": 19.0, "HISS": 21.0, "r²SCAN": 16.0}}], "electron_capture": {"reaction": "Tc_In(+2) + e⁻ → Tc_In(+1)", "centre": "attractive", "energy_released_eV": {"HSE06": 1.72, "DD-r²SCAN": 2.41, "HISS": 2.52, "r²SCAN": 1.24}, "barrier_on_the_curves_eV": {"r²SCAN": 0.06}, "Marcus's_barrier_eV": {"HSE06": 0.19, "DD-r²SCAN": 0.57, "HISS": 0.55, "r²SCAN": 0.09}, "emitted_light_eV": {"HSE06": 0.78, "DD-r²SCAN": 1.42, "HISS": 1.46, "r²SCAN": 0.45}, "its_width_at_0_K_eV": {"HSE06": 0.52, "DD-r²SCAN": 0.54, "HISS": 0.57}, "absorbed_light_that_frees_the_carrier_eV": {"HSE06": 2.56, "DD-r²SCAN": 3.3, "HISS": 3.51}, "doubts_on_the_cross_section": "With the coupling at Tc_In(+2) instead, HSE06 gives 5e-16 cm². An attractive centre often captures much faster through its hydrogen-like states.", "direct_multiphonon_cross_section_at_300_K_cm²": {"HSE06": 2.3e-17, "DD-r²SCAN": 1.8e-20, "HISS": 2.3e-20, "r²SCAN": 2e-16}, "its_range_among_the_hybrids_in_decades": 3.1, "in_HSE06": {"coupling_eV_per_u½Å": 0.004, "coupling_taken_at": "Tc_In(+1)", "Sommerfeld_factor_at_300_K": 14.0, "coefficient_at_300_K_cm³_per_s": 5.7e-10, "cross_section_cm²": {"150 K": 2.2e-17, "450 K": 3.1e-17}, "its_activation_energy_near_300_K_eV": 0.02}}, "hole_capture": {"reaction": "Tc_In(+1) + h⁺ → Tc_In(+2)", "centre": "repulsive", "energy_released_eV": {"HSE06": 0.89, "DD-r²SCAN": 1.11, "HISS": 1.03, "r²SCAN": 0.43}, "barrier_rests_on_an_extended_curve_in": "HSE06, DD-r²SCAN and HISS", "barrier_on_the_curves_eV": {"HSE06": 0.0, "DD-r²SCAN": 0.02, "HISS": 0.0, "r²SCAN": 0.03}, "Marcus's_barrier_eV": {"HSE06": 0.0, "DD-r²SCAN": 0.01, "HISS": 0.0, "r²SCAN": 0.03}, "emitted_light_eV": {"DD-r²SCAN": 0.22}, "absorbed_light_that_frees_the_carrier_eV": {"HSE06": 1.82, "DD-r²SCAN": 2.09, "HISS": 2.09, "r²SCAN": 1.22}, "no_cross_section": "No usable electron–phonon coupling was obtained."}, "agreement_between_methods": {"the_level_lies": {"in the gap's lower half": "HSE06, DD-r²SCAN, HISS and r²SCAN"}, "the_lower_barrier_on_the_curves_is": {"the hole's": "HSE06, DD-r²SCAN and HISS", "neither, within 0.05 eV or both too high": "r²SCAN"}, "the_electron's_capture_is": {"inverted": "HSE06, DD-r²SCAN, HISS and r²SCAN"}, "the_hole's_capture_is": {"inverted": "HSE06, DD-r²SCAN and HISS", "not inverted": "r²SCAN"}, "range_of_λ_among_the_hybrids_as_percent_of_its_mean": 14}, "atoms_in_HSE06": {"orbital_that_takes_the_carrier": "By Löwdin's projections at x = 0.5 and one k-point, which can make like atoms differ, it has 58% on Tc1 (mostly d), 8% on O1 (mostly p) and 8% on O2 (mostly p), and 1% on the half of the atoms that is furthest from the defect.", "bonds_and_near_distances_that_change_most_Å_from_+2_to_+1": ["O1–In4 2.398 → 2.262", "In3–O2 2.398 → 2.261", "O1–Tc1 1.927 → 2.037", "O2–Tc1 1.927 → 2.037", "In1–O2 2.359 → 2.269", "O1–In2 2.359 → 2.269"], "columns": "atom | place at x = 0, in Å from the defect's middle | move to x = 1, in Å | moments at x = 0 and 1, in μB | Bader charges likewise", "nearest_atoms": ["Tc1 | 0.00 0.00 0.00 | 0.00 0.00 0.00 | 1.59 2.46 | 2.45 2.20", "O1 | 1.20 -0.75 1.31 | 0.08 -0.12 0.02 | 0.03 0.06 | -1.20 -1.26", "O2 | -1.20 0.75 -1.31 | -0.08 0.12 -0.02 | 0.03 0.06 | -1.20 -1.26", "O3 | 0.79 -1.28 -1.25 | 0.07 -0.05 -0.03 | 0.05 0.06 | -1.22 -1.26", "O4 | -0.79 1.28 1.25 | -0.07 0.05 0.03 | 0.05 0.06 | -1.22 -1.26", "O5 | 1.32 1.28 -0.86 | 0.00 0.00 -0.01 | 0.05 0.06 | -1.24 -1.26", "O6 | -1.33 -1.28 0.86 | 0.00 0.00 0.01 | 0.05 0.06 | -1.24 -1.26", "In1 | 0.02 2.56 -2.19 | -0.03 -0.02 0.01 | 0.02 0.02 | 1.97 1.97", "In2 | -0.02 -2.56 2.19 | 0.03 0.02 -0.01 | 0.02 0.02 | 1.97 1.97", "In3 | -2.57 2.20 0.02 | 0.03 -0.02 -0.01 | 0.00 0.02 | 1.97 1.97", "In4 | 2.57 -2.20 -0.02 | -0.03 0.02 0.01 | 0.00 0.02 | 1.97 1.97"]}, "curves_in_HSE06": {"columns": "x | Q in u½Å | the cell's energy in eV above its own minimum, of Tc_In(+2) | of Tc_In(+1). Brackets mark a point that the curve leaves out, as one charge's electrons are changing their state there or before it, and a dash one that wasn't obtained.", "points": ["-1.78 | -3.01 | 2.618 | –", "-1.34 | -2.26 | 1.416 | –", "-0.90 | -1.52 | 0.615 | (2.523)", "-0.45 | -0.77 | 0.151 | 1.532", "0.00 | 0.00 | 0.000 | 0.714", "0.25 | 0.42 | 0.043 | 0.399", "0.50 | 0.84 | 0.167 | 0.176", "0.75 | 1.26 | 0.365 | 0.044", "1.00 | 1.69 | 0.621 | 0.000", "1.45 | 2.44 | (1.140) | 0.138", "1.93 | 3.26 | – | 0.598", "2.43 | 4.10 | – | 1.400", "2.95 | 4.97 | – | 2.602"]}, "host_crystal": {"primitive_cell_Å": ["5.0785 5.0785 5.0785", "5.0785 -5.0785 -5.0785", "-5.0785 5.0785 -5.0785"], "supercell_matrix": [[-1, 1, 0], [-1, -1, -2], [-1, -2, -1]], "nearest_image_Å": 14.4, "means_over_directions_in_r²SCAN": {"optical_permittivity": 4.31, "static_permittivity": 10.5, "mean_longitudinal_optical_phonon_meV": 70}, "masses_of_one_band_and_valley_in_HSE06": {"electron": {"density_of_states": 0.22, "harmonic_mean": 0.22}, "hole": {"density_of_states": 5.0, "harmonic_mean": 4.4}}}, "notes_on_the_results": {"notes_with_values_in_HSE06_unless_they_name_another_method": ["This Tc_In(+2) lies 0.37 eV above the lowest that was found at that charge, which lies on site 2 of In's 2 kinds (6 O at a mean 2.19 Å in the crystal). The level between the two charges' lowest states, which needs a change of site, is at 1.25 eV from the valence band's edge."]}, "run_times": ["HSE06 relaxation and search for lower electronic states in our DFT code, 4 runs (160 atoms): 26 to 63 s each on one H100.", "HSE06 in our DFT code: both charges' relaxations, the points of both curves, and the searches for lower electronic states (160 atoms): 325 s on one H100.", "HSE06 relaxation of the perfect supercell, and band edges in the primitive cell, in our DFT code (160 atoms): 18 s on one H200.", "HSE06 electron–phonon couplings with the band edges in our DFT code (160 atoms): 322 s on one H100.", "DD-r²SCAN in our DFT code: both charges' relaxations, the points of both curves, and the searches for lower electronic states (160 atoms): 417 s on one H100.", "DD-r²SCAN relaxation of the perfect supercell, and band edges in the primitive cell, in our DFT code (160 atoms): 17 s on one H100.", "HISS in our DFT code: both charges' relaxations, the points of both curves, and the searches for lower electronic states (160 atoms): 420 s on one H100.", "HISS relaxation of the perfect supercell, and band edges in the primitive cell, in our DFT code (160 atoms): 38 s on one H200.", "r²SCAN in our DFT code: both charges' relaxations, the points of both curves, and the searches for lower electronic states (160 atoms): 1,241 s on 32 vCPUs (AMD EPYC 9755).", "r²SCAN relaxation of the perfect supercell, and band edges in the primitive cell, in our DFT code (160 atoms): 28 s on 32 vCPUs (AMD EPYC)."]}